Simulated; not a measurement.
{"formula": "Sc6Co5Zn", "space_group": "Immm", "property": "relaxed structure and formation energy", "method": {"name": "r²SCAN", "program": "dft", "known_error": "On magnetic metals in our tests, it missed measured formation enthalpies by 0.08 eV per atom and volumes by 2% on average. Its competing phases and elements may have used any of our builds. Put on one zero, their energies agreed within 0.13 meV per atom in nine of ten, but about one magnetic run in fifty ended in another state."}, "notes": ["A learned potential took the relaxation's first steps, and DFT finished it. No distortion of lower symmetry was looked for, except any that an order of spins or orbitals brings, so the crystal may be unstable against one.", "The hull is built from a list of measured and predicted phases of these elements, in the same method. Most of those were relaxed by a learned potential and then loosely by DFT, which in a few left the potential's cell as it was.", "In our tests the cohesive energies of 22 transition metals missed by 0.4 eV per atom on average, and a compound carries its elements' errors in proportion.", "The states at the Fermi level are averaged over about 0.1 eV.", "A label such as Sc1 counts that element's sites, in the structure's order.", "The formation energy is relative to hcp Sc (ferromagnetic in r²SCAN, unlike the real metal; the moments lower that metal by about 40 meV per Sc atom), ferromagnetic fcc Co (lower in r²SCAN than its usual form) and hcp Zn.", "Our list of phases has no other structure of this formula, so none was compared.", "r²SCAN puts the magnetic metals Cr, Fe and Co too low in energy beside many of their compounds, so one that has been made can seem unstable, most of all where that element is among its competing phases. In our tests, the formation energies of CoSb, Co₂P, Zr₂Co, HfCo₂, FeGe, FeSi and Cr₃Si lay about 0.1 to 0.2 eV per atom above measured ones, but those of Pt's alloys with Cr or Fe (CrPt₃, FePt, FePt₃ and Fe₃Pt) lay about as far below.", "r²SCAN can give a metal moments that are too large, or that the real one lacks, and can choose the wrong order."], "values": {"formation_energy_eV_per_atom": -0.308, "energy_above_hull_meV_per_atom": 17, "cohesive_energy_eV_per_atom": 4.41, "band_gap_eV": 0.0, "states_at_fermi_level_per_eV_per_atom": 0.46, "unenhanced_sommerfeld_coefficient_mJ_per_K2_per_mol_of_atoms": 1.08, "density_g_per_cm3": 5.38, "volume_Å3_per_atom": 16.19, "magnetic_order": "ferromagnetic", "kind_of_order_is_decided_in_this_method": true, "net_moment_μB_per_formula_unit": 2.44, "dimensions_of_bonding": 3, "is_polar": false, "nearest_neighbours_Å": {"Sc–Co": 2.7, "Sc–Zn": 2.82}, "neighbours": {"Sc1": "6 Co (2 at 2.70, 2 at 2.71 and 2 at 2.78 Å), 2 Zn at 2.82 Å and 6 Sc (1 at 3.02, 4 at 3.23 and 1 at 3.39 Å)", "Sc2": "7 Co at 2.71 to 2.79 Å, 1 Zn at 2.84 Å and 6 Sc at 3.09 to 3.30 Å", "Co1": "8 Sc (4 at 2.71 and 4 at 2.78 Å), 4 Co at 3.18 Å and 2 Zn at 3.20 Å", "Co2": "8 Sc (2 at 2.70 and 6 at 2.74 Å) and 6 Co (2 at 3.18, 2 at 3.20 and 2 at 3.21 Å)", "Co3": "8 Sc (2 at 2.71, 2 at 2.78 and 4 at 2.79 Å), 2 Zn at 3.15 Å and 4 Co (2 at 3.20 and 2 at 3.21 Å)", "Zn": "8 Sc (4 at 2.82 and 4 at 2.84 Å) and 6 Co (4 at 3.15 and 2 at 3.20 Å)"}, "lowest_mixture_of_other_formulas": [{"formula": "ScCo", "space_group": "Pm-3m", "share_of_atoms": 0.5, "formation_energy_eV_per_atom": -0.295, "structure_is_from": "the Materials Project"}, {"formula": "Sc3Co2Zn", "space_group": "P4/mmm", "share_of_atoms": 0.5, "formation_energy_eV_per_atom": -0.353, "structure_is_from": "OQMD"}], "energy_above_that_mixture_meV_per_atom": 17}, "structure": {"cell": {"a": 4.503, "b": 6.409, "c": 13.467}, "sites": [["Sc", "4g", 0, 0.2354, 0], ["Sc", "8l", 0, 0.2573, 0.3285], ["Co", "2b", 0, 0.5, 0.5], ["Co", "4i", 0, 0, 0.1664], ["Co", "4j", 0.5, 0, 0.3361], ["Zn", "2c", 0.5, 0.5, 0]], "relaxed_in": "r²SCAN", "before_relaxation": {"source": "a calculated one from the Alexandria database", "space_group": "Immm", "cell": {"a": 4.462, "b": 6.334, "c": 13.397}, "sites": [["Sc", "4g", 0, 0.239, 0], ["Sc", "8l", 0, 0.2549, 0.3291], ["Co", "2b", 0, 0.5, 0.5], ["Co", "4i", 0, 0, 0.1662], ["Co", "4j", 0.5, 0, 0.3348], ["Zn", "2c", 0.5, 0.5, 0]]}}, "run_times": {"relaxation_and_ground_state": ["The learned potential PET-OMat, first guess at the structure, which DFT may not use (12 atoms): 25 s on 4 vCPUs (AMD EPYC).", "r²SCAN single point, 2 runs (12 atoms): 15 s (48 k-points, spin-polarised) and 17 s (240 k-points, light settings) on 4 vCPUs (AMD EPYC).", "r²SCAN single point, 28 runs (spin-polarised): from 9 s (12 atoms, 240 k-points, light settings) to 68 s (24 atoms, 144 k-points, light settings) on 16 vCPUs (AMD EPYC), summing to 14 min.", "r²SCAN relaxation, 4 runs (spin-polarised, 5 steps): from 23 s (12 atoms, 192 k-points) to 55 s (24 atoms, 108 k-points) on 16 vCPUs (AMD EPYC), summing to 2.7 min.", "r²SCAN single point (12 atoms, 240 k-points, spin-polarised, light settings): 25 s on 16 vCPUs (AMD EPYC).", "r²SCAN single point with band energies (12 atoms, 576 k-points, bands at 193 k-points, spin-polarised): 45 s on 16 vCPUs (AMD EPYC).", "Together these used 4.9 vCPU-hours."]}}